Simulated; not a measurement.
{"material": "amorphous Si₃₉Al₃₆B₂₅ oxide", "nominal_atomic_percent": {"Al": 13.36, "B": 9.28, "O": 62.89, "Si": 14.47}, "how_its_cells_were_made": "The learned potential PET-MAD-S 1.6 cooled 6 melts of about 98 atoms (starting temperature 4200 to 4500 K) at 110 to 120 K/ps, with its pressure corrected to DFT's, to 45% of their starting temperature, and then to 300 K in a few ps. VASP, in r²SCAN+rVV10 without spin, then relaxed each glass's atoms and volume at 0 K. Springs kept the hot anions from pairing. So fast a quench leaves more disorder than a real glass has, and the composition may really crystallise or unmix.", "cell": "Number 3 of 6. One cell's values scatter about the glass's.", "atoms_in_the_cell": {"Al": 13, "B": 9, "O": 61, "Si": 14}, "structure": {"method": "A learned potential's quench, last relaxed in r²SCAN+rVV10 by our DFT code.", "cubic_cell_side_angstrom": 10.764, "positions_angstrom": {"Al": [[0.39, 6.51, 8.09], [7.03, 10.7, 1.62], [5.36, 2.28, 1.01], [2.62, 3.28, 7.23], [1.26, 8.46, 3.35], [1.35, 8.56, 6.33], [4.19, 10.01, 7.19], [8.33, 2.78, 0.44], [6.15, 0.65, 9.4], [10.57, 5.81, 3.85], [9.03, 1.98, 3.01], [6.69, 4.62, 5.92], [7.32, 10.03, 7.37]], "B": [[2.3, 0.42, 0.86], [9.47, 4.49, 1.71], [10.65, 3.79, 5.82], [5.97, 3.49, 9.63], [4.51, 1.93, 5.72], [2.51, 0.39, 5.71], [5.99, 1.4, 3.74], [1.45, 5.44, 5.56], [7.47, 10.2, 4.44]], "O": [[3.53, 9.5, 8.7], [3.92, 4.78, 2.57], [7.02, 10.12, 5.65], [4.0, 3.08, 6.15], [5.63, 1.73, 4.99], [4.2, 6.45, 4.63], [10.49, 7.62, 3.77], [9.94, 5.54, 2.3], [6.83, 8.99, 1.73], [9.78, 4.16, 0.38], [8.37, 1.76, 4.59], [0.65, 5.55, 9.49], [5.72, 2.12, 2.67], [3.05, 4.42, 8.4], [3.85, 0.72, 6.08], [1.5, 5.57, 4.24], [1.99, 0.68, 10.33], [6.61, 3.36, 0.18], [8.51, 7.34, 5.35], [2.19, 7.69, 2.17], [3.85, 2.96, 0.66], [10.57, 0.6, 8.9], [1.24, 6.44, 6.45], [0.72, 10.07, 3.15], [2.14, 10.14, 6.49], [5.71, 10.59, 7.92], [9.51, 6.47, 7.66], [1.4, 8.06, 8.09], [2.97, 10.04, 1.19], [1.27, 4.09, 6.15], [8.34, 1.18, 1.51], [3.71, 5.49, 0.03], [5.92, 6.56, 2.61], [1.99, 1.26, 1.9], [6.71, 0.18, 3.45], [3.84, 6.87, 8.62], [5.88, 0.64, 0.41], [4.55, 8.04, 0.93], [10.71, 1.9, 3.24], [6.96, 5.99, 6.86], [0.71, 2.92, 9.78], [8.52, 0.91, 7.19], [4.74, 8.73, 3.47], [8.62, 9.61, 3.96], [7.83, 10.68, 9.24], [5.98, 4.6, 4.37], [7.78, 8.42, 7.68], [8.59, 3.53, 2.18], [4.48, 8.67, 6.13], [8.67, 2.32, 9.58], [10.49, 9.03, 5.89], [5.56, 4.71, 9.18], [9.96, 4.63, 5.03], [2.01, 1.8, 7.87], [2.0, 1.05, 4.64], [2.33, 8.31, 4.77], [10.12, 2.7, 6.41], [5.72, 2.31, 9.02], [7.48, 3.26, 6.55], [1.61, 4.39, 1.02], [2.22, 7.99, 10.43]], "Si": [[9.01, 0.98, 8.81], [8.58, 2.2, 6.11], [5.57, 8.09, 2.17], [2.83, 8.11, 8.96], [9.48, 8.48, 4.78], [3.25, 4.39, 1.13], [1.15, 0.85, 3.24], [8.17, 7.05, 6.97], [3.99, 8.05, 4.76], [0.59, 4.33, 10.5], [5.0, 5.55, 3.52], [4.05, 5.37, 9.22], [2.98, 8.43, 1.0], [1.17, 1.48, 9.2]]}}, "density": {"method": "The volume that VASP's r²SCAN+rVV10 gave after the learned potential's quench.", "known_error": "It was 4% from the measured density (root mean square) in 45 oxide glasses and dense films.", "g_per_cm3": 2.42}, "thermal_conductivity": {"method": "Calculated by the harmonic theory of Allen and Feldman, in r²SCAN+rVV10 without spin, by our plane-wave PAW DFT code. That relaxed the cell's atoms again at its volume, to 0.003 eV/Å, and found its force constants by perturbation theory, at 500 eV and Γ. They were interpolated to 4×4×4 wavevectors, with the long-ranged forces of the Born charges. A mode's diffusivity sums its couplings to the others by the heat flux, and we gave that sum's delta function a Gaussian's standard deviation of 1.7 meV, which is four spacings of the lower half of the modes. The modes have Bose–Einstein statistics, and the structure is frozen at every temperature. Anharmonicity, the long free paths of sound waves, any electrons' heat and a film's interfaces are left out.", "known_error": "It usually reads low, and it failed its check on films. For about 55 bulk oxide glasses at room temperature, it gave a median 0.8 of the measured value, and 0.65 to 1.1 for eight in ten. About a quarter of those were measured as diffusivities, which we multiplied by our own heat capacities. For 19 oxide and nitride films the median was 0.8 too, but that range was 0.5 to 1.6, and it predicted the changes between one laboratory's films no better than assuming none. In–Zn and In–Ga–Zn oxides read 0.45 to 0.75, and no oxide of Hf or Zr could be checked. Other temperatures are nearly unchecked, and the cold values can be much lower still, as Si₃N₄'s was at 100 K.", "at_300_k_w_per_m_k": 0.848, "along_x_y_and_z_at_300_k_w_per_m_k": [0.805, 0.814, 0.925], "by_temperature_w_per_m_k": {"100 K": 0.404, "150 K": 0.57, "200 K": 0.69, "250 K": 0.78, "300 K": 0.848, "400 K": 0.942, "500 K": 1.0, "600 K": 1.04}}, "dielectric_response": {"method": "Perturbation theory in r²SCAN+rVV10 by our DFT code, on a shifted 2×2×2 mesh, with the ions' part from the harmonic modes at Γ. One soft mode can dominate that part in a cell.", "known_error": "These weren't themselves checked against measurements. In 356 oxide cells both constants were a median 2% above those of a method in VASP, whose static constant erred by about 25% against measured oxides. That one was 1.6 to 1.8 times too high for five of nine films with much La or Zr, and only 0.4 to 0.6 of the four highest measured constants, those of Nb₂O₅, SrTa₂O₆, LaLuO₃ and a bismuth borate.", "electronic_dielectric_constant": 2.34, "static_dielectric_constant": 4.95, "mean_born_charges_e": {"Al": 2.7, "B": 2.18, "O": -1.62, "Si": 3.17}}, "run_times": ["r²SCAN+rVV10 relaxation, perturbation theory with a field and Allen–Feldman sums in our DFT code (97 atoms): 324 s on 16 vCPUs (AMD EPYC)."]}